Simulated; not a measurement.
{"formula": "Sr4SbP2", "space_group": "I-42d", "property": "orbital make-up of the electronic states", "method": {"name": "r²SCAN+rVV10, with Löwdin's projections of the states", "program": "our DFT code", "known_error": "In our tests on 61 crystals, our DFT code and VASP agreed within 0.05 eV on a centre and 1 point on a share nine times in ten, but another choice of orbitals often changes a share by 10 to 60% of itself, and typically moves a centre by 0.1 eV, or by 0.3 for an early metal's d and 0.7 for a metal's p."}, "notes": ["Our DFT code projects the states on free atoms' orbitals, made orthogonal by Löwdin's method, and our own script averages over energy, so counts and shares are approximate.", "A shell's centre is the mean energy of the middle 80% of its filled states, over all its element's atoms, and its marks are the means around their 10% and 90% points. Its count includes its share of the bonds, so a formally empty shell has one too.", "Energies are from the Fermi level, and states are counted down to −17 eV. A shell may have gaps between its marks, so its centre is a mean and needn't be a level. Weight in a distant band can pull a mark far out, and the centre too.", "Densities of states are of both spins, and are converged to about 5%, except beside narrow peaks and in dips. Those at the Fermi level are averaged over about 0.1 eV, so beside a steep edge they take in its tail.", "The rest of the states lies in shells that aren't named, such as most elements' outer s, or in no orbital, as between the atoms. Most metals' empty p shells aren't projected on, so their neighbours' counts and shares take in part of that weight.", "The empty d shell of Sr is projected on for the shares, and not for the counts.", "The d shell of Sr is wide enough to take in part of the neighbours' states, so its weight at the Fermi level can be too high.", "These states are calculated without spin–orbit coupling, which would split Sb 5p."], "values": {"filled_shells": {"Sb 5s": {"electrons_per_atom": 1.8, "centre_eV": -7.96, "lower_mark_eV": -8.1, "upper_mark_eV": -7.6}, "Sb 5p": {"electrons_per_atom": 4.7, "centre_eV": -0.98, "lower_mark_eV": -2.1, "upper_mark_eV": -0.2}, "P 3p": {"electrons_per_atom": 4.8, "centre_eV": -0.91, "lower_mark_eV": -1.9, "upper_mark_eV": -0.2}}, "states_at_the_fermi_level_per_eV_per_atom": 0.85, "mean_states_per_eV_per_atom_in_ranges_from_the_fermi_level": {"−1.5 to 0 eV": 1.2, "−0.3 to 0 eV": 1.08, "0 to 0.3 eV": 0.44, "0 to 1.5 eV": 0.099}, "shares_at_the_fermi_level_percent": {"P 3p": 44, "Sb 5p": 32, "Sr 4d": 21, "the rest": 3}, "states_at_the_fermi_level_per_eV_per_atom_of_its_element": {"Sr 4d": 0.31, "Sb 5s": 0.01, "Sb 5p": 1.89, "P 3p": 1.31}}, "structure": {"cell": {"a": 9.514, "c": 9.401}, "sites": [["Sr", "16e", 0.0723, 0.1733, 0.3145], ["Sb", "4a", 0, 0, 0], ["P", "8d", 0.3761, 0.25, 0.125]], "relaxed_in": "r²SCAN+rVV10", "starting_structure": "a calculated one from the Alexandria database"}, "ground_state": {"method": "r²SCAN+rVV10", "program": "our DFT code", "energy_above_hull_meV_per_atom": 84, "magnetic_order": "none"}, "notes_on_the_results": {"notes": ["Within 1.5 eV of the Fermi level the density of states, per eV and atom and averaged over about 0.1 eV, is highest (1.73) at −1.00 eV. It stays above half of that from −1.18 to −0.03 eV. Within 1.5 eV of the Fermi level it is lowest (0.000) at +1.45 eV."]}, "run_times": {"this_property": ["Our DFT code, r²SCAN+rVV10 single point with density of states, 2 runs (14 atoms, 6×6×6 k-mesh, 10×10×10 k-mesh for the density of states): 58 to 66 s each on 16 vCPUs (AMD EPYC).", "Of these, the runs added for the analysis of the shells (methods run: r²SCAN+rVV10) used 18 vCPU-minutes.", "Of these, the runs added for the analysis of the Fermi level (methods run: r²SCAN+rVV10) used 15 vCPU-minutes.", "A calculation may also rest on runs that weren't added for it."]}}